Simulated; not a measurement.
{"property": "binding of a point defect to a dislocation", "host": "SiC", "host_structure": "zinc-blende", "dislocation": "30° Shockley partial", "burgers_vector": "1/6⟨112⟩, 1.78 Å long", "line": "⟨110⟩", "glide_plane": "{111}", "core": "C core", "form": "glide set, with its core atoms paired along the line", "defect": "Si vacancy", "series": ["Substitutes for Si, and its vacancy, at the 30° Shockley partial (C core) in 3C-SiC, by defect", "Si vacancy at the dislocations of 3C-SiC, by dislocation"], "definition": "The defect's energy in the perfect crystal less that at its best place found at the core, each over the same cell without it, so that a positive value means attraction. The defect is defined by the atoms added and removed, and may take any shape. The main value has the Fermi level at the middle of each method's own gap, and on each side the charge that HSE06 makes stable there, among those found. The cores' own bands keep their filling.", "cell": "A periodic cell of 576 atoms, 12.3 Å long along the line, has two straight dislocations of opposite sign, joined by a ribbon of intrinsic stacking fault. Each lies 15 Å from the nearest other, and the cell was strained to cancel its mean stress, except along the line. The two cores are chemically unlike. One dislocation takes the defect.", "method": "Plane-wave PAW DFT in our DFT code, at 0 K, with no vibrations or spin–orbit coupling. Every run has a cutoff of 330 eV (the middle of its fade, and below the program's default for many elements) and Gaussian smearing of 0.01 eV. r²SCAN relaxed the structures, at its own lattice. The values in HSE06 and a dielectric-dependent r²SCAN hybrid (15.3% exact exchange, which is 1/ε∞ in r²SCAN) are single points on those. Each supercell's energy follows our DFT code's search for lower electronic states, magnetic ones included. The reference is a perfect supercell of 576 atoms with the same length along the line. Forces are under 0.02 eV/Å, at the k-point (¼, ¼, ¼). Charged cells have Kumagai and Oba's correction, with r²SCAN's static permittivity (a mean of 9.8), and the two cells are aligned by the potential at the atoms farthest from the cores. A charge counts only where our own test finds its carriers bound to the defect, and not spread through the cell or along a core. A carrier that only a hybrid's own relaxation would trap is missed.", "search": "At the core the learned potential PET-MAD made 67 relaxations, from unlike sites and from random leaps. At each charge of the main search another learned potential relaxed 47 starts. In 116 more in all, a neighbour had filled the vacancy. DFT relaxed 36 structures: the lowest of those and some sites picked for their strain or bonding, and at other charges its own lowest and some with a bond opened. The perfect crystal was searched likewise, with 12 in DFT.", "known_errors": "This kind of calculation missed its small check against measurements. In Si, r²SCAN binds neutral O 44% and neutral B 90% more strongly than measured, and neutral Au 53% more weakly, though measurements average over sites. A weaker check of sites, mostly against images of nitride alloys, passed with 9 of 10: in eight cases in GaN, AlN and diamond (four from one experiment) r²SCAN puts the solute on the observed side of the core, as its size alone would, and in GaN it picks the dislocation that gathers more Al, but not the one that gathers more Mg. Binding energies in other hosts, and the charge levels, are unchecked. In 15 repeats, a cell with 1.8 times the atoms changed r²SCAN's binding by 0.025 eV (3%) on average, and by up to 0.08 eV (20%) for a charged dopant in GaAs. In 5, a longer line changed it by 0.016 eV (1%) on average. In 29 random cases, two searches from different seeds, one twice as wide and neither with exchanges of atoms, gave main values within 0.05 eV in 25. For a vacancy and an interstitial in SiC they differed by 0.6 and 0.7 eV (19 and 66%). In 6 cases the energy at some charge differed by over 0.1 eV, so the other charges and the levels are less sure. On 67 bindings in 14 semiconductors, r²SCAN in VASP differed by 0.024 eV (2%) on average, and at most by 0.18 eV (43%), for Cu in InP. That leaves out five in which VASP ended in another spin state, and those in which it gave no value. In 58 tests of r²SCAN, PBEsol and RPBE on small cells, these settings gave forces within 0.5% of those at 600 eV with the default cores.", "charge": {"at_the_core": 1, "in_the_perfect_crystal": 2}, "binding_energy_eV": {"r²SCAN": 2.24, "HSE06": 1.91, "dielectric-dependent r²SCAN hybrid": 2.25}, "by_charge": {"+2": {"r²SCAN at the core": "2 Si + 1 C at 1.74–2.09 Å from the defect's middle, 0.0 μB, and metastable, as freeing carriers to a band gains 0.34 eV", "r²SCAN in the perfect crystal": "3 Si + 1 C at 1.93–2.36 Å from the defect's middle, 0.0 μB"}, "+1": {"r²SCAN at the core": "2 Si at 1.61–1.76 Å from the defect's middle, 1.0 μB", "r²SCAN in the perfect crystal": "3 Si + 1 C at 1.91–2.36 Å from the defect's middle, 1.0 μB", "binding_eV": {"r²SCAN": 2.41, "HSE06": 2.23}}, "0": {"r²SCAN at the core": "3 Si at 1.76–2.11 Å from the defect's middle, 0.0 μB", "r²SCAN in the perfect crystal": "3 Si at 1.77–1.95 Å from the defect's middle, 2.0 μB, and metastable, as freeing carriers to a band gains 0.06 eV"}, "−1": {"r²SCAN at the core": "4 C at 2.05–2.25 Å from the defect's middle, 1.0 μB, but not stable while the clean core is neutral, so the core itself may hold these carriers", "r²SCAN in the perfect crystal": "4 C at 2.05 Å from the defect's middle, 3.0 μB"}, "−2": {"r²SCAN at the core": "4 C at 1.97–2.25 Å from the defect's middle, 0.0 μB, but not stable while the clean core is neutral, so the core itself may hold these carriers", "r²SCAN in the perfect crystal": "4 C at 2.02–2.07 Å from the defect's middle, 2.0 μB, and metastable, as freeing carriers to a band gains 0.46 eV"}}, "charge_levels": {"about": "Transitions between the charges that count, in eV above the perfect crystal's valence edge, so with no shallow, hydrogen-like ones. HSE06 has only the charges that r²SCAN makes stable in or near its gap, at the core or in the crystal. The core's are given only within the window in which the clean core stays neutral, as judged by the clean array's bands and by opening a bond to trap two carriers.", "r²SCAN": {"crystal's_gap": 1.72, "in_the_perfect_crystal": {"+2/+1": 1.03, "+1/−1": 1.5}, "window": [0.49, 1.72], "at_the_core": {"+1/0": 0.85}, "binding_eV_with_the_Fermi_level_at_the_window's_ends": [1.87, 2.83]}, "HSE06": {"crystal's_gap": 2.23, "in_the_perfect_crystal": {"+2/+1": 1.43, "+1/−1": 2.13}, "window": [0.53, 2.23], "at_the_core": {"+1/0": 1.19}, "binding_eV_with_the_Fermi_level_at_the_window's_ends": [1.33, 3.07]}}, "structures_in_r²SCAN": {"about": "Of the main states. Atoms are given in Å from the middle of the defect, with z along the line, and at the core y normal to {111}. The crystal's nearest neighbours are 1.89 Å apart.", "clean_core": {"period_ang": 6.16, "in_6.16_ang_of_line": {"rings_of_3_4_5_or_7_atoms": {"5": 3}, "atoms_without_their_four_usual_neighbours": {"C bonded to 1 C and 3 Si": 2}}, "shortest_and_longest_bonds_ang": {"Si–C": [1.81, 1.98], "C–C": [1.74, 1.74]}, "least_and_greatest_bond_angle_deg": [89, 128]}, "at_the_core": {"ang_from_the_core's_middle": 0.5, "side": "the extra half-plane's (compressed)", "nearest_atoms": "2 Si at 1.61–1.76 Å from the defect's middle", "moment_added_to_the_cell_muB": 1.0, "charge_correction_eV": 0.09, "shape": "An atom of the other element has filled the vacancy, which leaves an antisite and a vacancy of that element.", "atoms": ["Si -1.46 0.59 -0.34", "Si -0.10 -1.65 -0.63", "C 0.00 0.02 2.36", "C 2.42 0.26 0.29", "C 2.00 0.92 -1.10", "C 0.85 -2.35 0.82", "Si 1.58 0.81 1.97", "C -2.49 0.12 1.17", "C -1.28 2.54 -0.09", "Si -0.02 -1.81 2.42", "C -1.80 -2.40 -0.54", "C 1.51 2.37 -1.24", "C -2.40 0.11 -1.97", "Si 2.58 -1.70 0.62", "Si 0.52 3.16 0.18", "Si -1.59 0.78 2.76", "C 0.82 -2.26 -2.23", "Si -2.63 -1.77 1.05"]}, "in_the_perfect_crystal": {"nearest_atoms": "3 Si + 1 C at 1.93–2.36 Å from the defect's middle", "moment_added_to_the_cell_muB": 0.0, "charge_correction_eV": 0.38, "shape": "An atom of the other element has filled the vacancy, which leaves an antisite and a vacancy of that element.", "atoms": ["Si -0.06 -1.93 0.00", "Si -0.96 0.61 1.56", "Si -0.96 0.62 -1.57", "C 2.23 0.79 0.00", "C 1.85 2.27 0.00", "C 2.61 0.11 1.32", "C 2.61 0.11 -1.32", "C 0.88 -2.46 -1.52", "C -0.87 2.47 1.51", "C 0.88 -2.46 1.52", "C -0.87 2.48 -1.51", "C 0.01 0.00 -3.04", "C 0.01 0.00 3.04", "C -2.69 -0.02 -1.53", "C -1.81 -2.51 0.00", "C -2.69 -0.02 1.53"]}}, "run_times": ["r²SCAN relaxation of the host alone in the dipole's cell, with a search for lower electronic states, in our DFT code (576 atoms): 290 s on 16 vCPUs (AMD EPYC).", "a search of a defect's sites and shapes, with the learned potential PET-MAD, 2 runs (576 atoms): 143 to 267 s each on 16 vCPUs (AMD EPYC, Intel Xeon).", "r²SCAN relaxation of the defect in the dipole's cell, with a search for lower electronic states, in our DFT code, 36 runs (575 atoms): 19 to 125 s each on one H100.", "relaxations with a learned potential, and not DFT, 19 runs (575 atoms): 5 to 13 s each on one shared H100.", "HSE06 single point of the defect in the dipole's cell, with a search for lower electronic states, in our DFT code, 3 runs (575 atoms): 30 to 36 s each on one H100.", "HSE06 single point of the host alone in the dipole's cell, with a search for lower electronic states, in our DFT code (576 atoms): 27 s on one H200.", "r²SCAN relaxation of carriers that the clean core traps, in the dipole's cell, with a search for lower electronic states, in our DFT code, 2 runs (576 atoms): 24 to 25 s each on one H100.", "HSE06 single point of carriers that the clean core traps, in the dipole's cell, with a search for lower electronic states, in our DFT code (576 atoms): 36 s on one H100.", "dielectric-dependent r²SCAN hybrid single point of the defect in the dipole's cell, with a search for lower electronic states, in our DFT code (575 atoms): 41 s on one H100.", "dielectric-dependent r²SCAN hybrid single point of the host alone in the dipole's cell, with a search for lower electronic states, in our DFT code (576 atoms): 38 s on one H200.", "r²SCAN relaxation of the host alone in the perfect supercell, with a search for lower electronic states, in our DFT code (576 atoms): 245 s on 16 vCPUs (AMD EPYC).", "r²SCAN relaxation of the defect in the perfect supercell, with a search for lower electronic states, in our DFT code, 12 runs (575 atoms): 275 to 2,674 s each on 16 vCPUs (AMD EPYC).", "HSE06 single point of the defect in the perfect supercell, with a search for lower electronic states, in our DFT code, 3 runs (575 atoms): 26 to 40 s each on one H200.", "HSE06 single point of the host alone in the perfect supercell, with a search for lower electronic states, in our DFT code (576 atoms): 29 s on one H200.", "dielectric-dependent r²SCAN hybrid single point of the defect in the perfect supercell, with a search for lower electronic states, in our DFT code (575 atoms): 36 s on one H200.", "dielectric-dependent r²SCAN hybrid single point of the host alone in the perfect supercell, with a search for lower electronic states, in our DFT code (576 atoms): 36 s on one H200."]}